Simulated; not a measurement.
{"formula": "Y3FeAl3Sn2", "space_group": "P-62m", "property": "orbital make-up of the electronic states", "method": {"name": "r²SCAN, with Löwdin's projections of the states", "program": "our DFT code", "known_error": "In our tests on 61 crystals, our DFT code and VASP agreed within 0.05 eV on a centre and 1 point on a share nine times in ten, but another choice of orbitals often changes a share by 10 to 60% of itself, and typically moves a centre by 0.1 eV, or by 0.3 for an early metal's d and 0.7 for a metal's p."}, "notes": ["Our DFT code projects the states on free atoms' orbitals, made orthogonal by Löwdin's method, and our own script averages over energy, so counts and shares are approximate.", "A shell's centre is the mean energy of the middle 80% of its filled states, over all its element's atoms, and its marks are the means around their 10% and 90% points. Its count includes its share of the bonds, so a formally empty shell has one too.", "Energies are from the Fermi level, and states are counted down to −12 eV, or −17 for Y 4d, Al 3p, Sn 5s and Sn 5p. A shell may have gaps between its marks, so its centre is a mean and needn't be a level. Weight in a distant band can pull a mark far out, and the centre too.", "Densities of states are of both spins, and are converged to about 5%, except beside narrow peaks and in dips. Those at the Fermi level are averaged over about 0.1 eV, so beside a steep edge they take in its tail.", "The rest of the states lies in shells that aren't named, such as most elements' outer s, or in no orbital, as between the atoms. Most metals' empty p shells aren't projected on, so their neighbours' counts and shares take in part of that weight.", "The d shell of Y is wide enough to take in part of the neighbours' states, so its weight in the filled states and at the Fermi level can be too high.", "These states are calculated without spin–orbit coupling, which would split Sn 5p.", "The remaining notes are on the crystal's structure and ground state.", "r²SCAN puts the magnetic metals Cr, Fe and Co too low in energy beside many of their compounds, so one that has been made can seem unstable, most of all where that element is among its competing phases.", "r²SCAN can give a metal moments that are too large, or that the real one lacks, and can choose the wrong order."], "structure": {"cell": {"a": 7.255, "c": 4.29}, "sites": [["Y", "3f", 0.3904, 0, 0], ["Fe", "1a", 0, 0, 0], ["Al", "3g", 0.7838, 0, 0.5], ["Sn", "2d", "1/3", "2/3", 0.5]], "relaxed_in": "r²SCAN", "starting_structure": "a calculated one from the Alexandria database"}, "values": {"filled_shells": {"Y 4d": {"electrons_per_atom": 2.2, "centre_eV": -2.18, "lower_mark_eV": -6.3, "upper_mark_eV": -0.5}, "Fe 3d": {"electrons_per_atom": 6.9, "centre_eV": -1.9, "lower_mark_eV": -3.2, "upper_mark_eV": -0.4}, "Al 3p": {"electrons_per_atom": 2.2, "centre_eV": -3.07, "lower_mark_eV": -7.3, "upper_mark_eV": -0.9}, "Sn 5s": {"electrons_per_atom": 1.2, "centre_eV": -7.85, "lower_mark_eV": -9.1, "upper_mark_eV": -4.1}, "Sn 5p": {"electrons_per_atom": 3.0, "centre_eV": -2.54, "lower_mark_eV": -5.2, "upper_mark_eV": -0.8}}, "states_at_the_fermi_level_per_eV_per_atom": 0.19, "mean_states_per_eV_per_atom_in_ranges_from_the_fermi_level": {"−1.5 to 0 eV": 0.68, "−0.3 to 0 eV": 0.48, "0 to 0.3 eV": 0.24, "0 to 1.5 eV": 0.44}, "shares_at_the_fermi_level_percent": {"Fe 3d": 40, "Y 4d": 36, "Sn 5p": 9, "Al 3p": 6, "the rest": 8}, "states_at_the_fermi_level_per_eV_per_atom_of_its_element": {"Y 4d": 0.2, "Fe 3d": 0.67, "Al 3p": 0.033, "Sn 5s": 0.001, "Sn 5p": 0.074}}, "ground_state": {"method": "r²SCAN", "program": "our DFT code", "energy_above_hull_meV_per_atom": 64, "magnetic_order": "antiferromagnetic"}, "notes_on_the_results": {"notes": ["Within 1.5 eV of the Fermi level the density of states, per eV and atom and averaged over about 0.1 eV, is highest (0.97) at −1.40 eV. Within 1.5 eV of the Fermi level it is lowest (0.17) at +0.05 eV."]}, "run_times": {"this_property": ["Our DFT code, r²SCAN single point with density of states (18 atoms, 100 k-points, 968-point k-mesh for the density of states, spin-polarised): 64 s on 16 vCPUs (AMD EPYC)."]}}